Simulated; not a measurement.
{"formula": "Ba2NiMoO6", "space_group": "Fm-3m", "property": "vacancy", "of": {"defect": "Ni vacancy", "charge": 0}, "method": {"name": "r²SCAN+U (U = 2.4 eV on Ni and 2.7 eV on Mo) supercell, relaxed in a fixed cell", "program": "dft", "known_error": ""}, "notes": ["It is in an antiferromagnetic supercell of 80 atoms that repeats every 11.4 Å.", "With a U, the energy of elemental Ni has a shift that is fitted to measured formation enthalpies.", "In the compound the chemical potential of Ni is at most its element's, and wherever it is lower, the vacancy costs less by as much.", "Only the neutral defect was calculated, though in a crystal with a gap a charged one may cost less.", "The remaining notes are on the crystal's structure and ground state.", "In our tests on oxides of divalent Mn or Ni, the gap in r²SCAN with a U was mostly too narrow, by up to 1.8 eV.", "r²SCAN+U can choose the wrong magnetic order, or give one to a crystal that really has none."], "caution": "Some of these results are doubtful; see the notes after them.", "values": {"formation_energy_with_its_atom_put_in_its_element_eV": 4.4, "element_as": "Ni's fitted energy", "change_of_net_moment_muB": 0.0}, "structure": {"cell": {"a": 8.068}, "sites": [["Ba", "8c", 0.25, 0.25, 0.25], ["Ni", "4a", 0, 0, 0], ["Mo", "4b", 0.5, 0.5, 0.5], ["O", "24e", 0.2613, 0, 0]], "relaxed_in": "r²SCAN+U (U = 2.4 eV on Ni and 2.7 eV on Mo)", "starting_structure": "a measured one from the Crystallography Open Database"}, "ground_state": {"method": "r²SCAN+U", "program": "dft", "energy_above_hull_meV_per_atom": 0, "magnetic_order": "antiferromagnetic"}, "notes_on_the_results": {"notes": ["Those differ slightly, which adds to the error of any difference between the runs, and can by itself fail a check.", "Relaxing moves the nearest atoms: 6 O by 0.12 Å outwards.", "The crystal's gap in r²SCAN+U is 2.76 eV, and the vacancy leaves 4.0 empty states in it, about 1.7 eV above the valence band.", "If Ni's charge in the crystal is +2, as was assumed, its vacancy leaves two holes. A U can hold them on single atoms, so relaxations were started with them on chosen atoms, and with none chosen. In the lowest, they go mainly to 1 Ni at 8.1 Å from the empty site. The moment within that atom's sphere is 0.0 μB, against 1.7 in the crystal. Every start ended in that state. No start put a lone hole on a single anion. Other placements may be lower.", "A learned potential (PET-OMat) gave DFT its first guess, and found no other low minimum by pushing the atoms around this vacancy. A further starting structure for DFT had a new bond between two of the vacancy's anions. That gave no clearly lower form. Also relaxed: the same site from a starting structure with bonded anions, 1.21 eV higher (its largest move is O's 1.38 Å, its shortest new contact is O–O at 1.45 Å and its highest filled level lies about 1.0 eV above the valence band)."]}, "run_times": {"this_property": ["The learned potential PET-OMat, relaxations of a supercell with a vacancy (79 atoms, 1 defect position): 79 s on 16 vCPUs (AMD EPYC).", "r²SCAN+U relaxation in a fixed cell (79 atoms, 2×2×2 k-mesh, spin-polarised, 8 steps): 21 min on 16 vCPUs (AMD EPYC).", "r²SCAN+U relaxation in a fixed cell, 6 runs (2×2×2 k-mesh, spin-polarised): from 67 s (80 atoms, 5 steps) to 3.0 min (79 atoms, 10 steps) on 16 vCPUs (AMD EPYC), summing to 11 min.", "r²SCAN+U single point, 2 runs (20 atoms, spin-polarised): 15 s (32 k-points) and 17 s (64 k-points) on 4 vCPUs (AMD EPYC).", "r²SCAN+U single point (79 atoms, 16 k-points, spin-polarised): 77 s on 16 vCPUs (AMD EPYC).", "Together these used 9.4 vCPU-hours.", "Its runs, timed or not, include those on the perfect crystal, but not any shared ones behind its element's energy."]}}